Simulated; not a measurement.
{"formula": "C2H5N4O3PZn", "space_group": "C2/c", "property": "orbital make-up of the electronic states", "method": {"name": "r²SCAN+rVV10, with Löwdin's projections of the states", "program": "our DFT code", "known_error": "In our tests on 61 crystals, our DFT code and VASP agreed within 0.05 eV on a centre and 1 point on a share nine times in ten, but another choice of orbitals often changes a share by 10 to 60% of itself, and typically moves a centre by 0.1 eV, or by 0.3 for an early metal's d and 0.7 for a metal's p."}, "notes": ["Our DFT code projects the states on free atoms' orbitals, made orthogonal by Löwdin's method, and our own script averages over energy, so counts and shares are approximate.", "A shell's centre is the mean energy of the middle 80% of its filled states, over all its element's atoms, and its marks are the means around their 10% and 90% points. Its count includes its share of the bonds, so a formally empty shell has one too.", "In our tests against measurement (in arXiv:1505.05245 and arXiv:2007.11150), r²SCAN put the d states of Zn and Cd 1.6 to 3.2 eV too high.", "Energies are from the valence-band top, and states are counted down to −12 eV, or −17 for Zn 3d. A shell may have gaps between its marks, so its centre is a mean and needn't be a level. Weight in a distant band can pull a mark far out, and the centre too.", "The shares of the highest filled and the lowest empty state are means over any states that are degenerate with them. Those within 0.3 eV can differ, since a flatter band nearby can outweigh that state.", "The rest of the states lies in shells that aren't named, such as most elements' outer s, or in no orbital, as between the atoms. Most metals' empty p shells aren't projected on, so their neighbours' counts and shares take in part of that weight.", "The remaining notes are on the crystal's structure and ground state.", "The gap in r²SCAN+rVV10 is typically 20 to 30% too narrow, by our tests."], "caution": "Some of these results are doubtful; see the notes after them.", "structure": {"cell": {"a": 13.958, "b": 10.515, "c": 10.262, "beta": 116.22}, "sites": [["Zn", "8f", 0.0861, 0.141, 0.4573], ["C", "8f", 0.1177, 0.3685, 0.9317], ["C", "8f", 0.123, 0.419, 0.3947], ["P", "8f", 0.1472, 0.0295, 0.2255], ["O", "8f", 0.0696, 0.1245, 0.1158], ["O", "8f", 0.1455, 0.1021, 0.6612], ["O", "8f", 0.1338, 0.0153, 0.3641], ["N", "8f", 0.1045, 0.3828, 0.0523], ["N", "8f", 0.1203, 0.3116, 0.4229], ["N", "8f", 0.1205, 0.2524, 0.8846], ["N", "8f", 0.1266, 0.4672, 0.8539], ["H", "8f", 0.1021, 0.3039, 0.108], ["H", "8f", 0.1096, 0.469, 0.0977], ["H", "8f", 0.1126, 0.175, 0.9377], ["H", "8f", 0.129, 0.2359, 0.793], ["H", "8f", 0.248, 0.0831, 0.2632]], "relaxed_in": "r²SCAN+rVV10", "starting_structure": "a measured one from the Crystallography Open Database"}, "values": {"filled_shells": {"Zn 3d": {"electrons_per_atom": 9.9, "centre_eV": -4.25, "lower_mark_eV": -6.1, "upper_mark_eV": -2.1}, "C 2p": {"electrons_per_atom": 2.0, "centre_eV": -5.6, "lower_mark_eV": -9.8, "upper_mark_eV": -3.2}, "P 3p": {"electrons_per_atom": 1.4, "centre_eV": -5.49, "lower_mark_eV": -7.5, "upper_mark_eV": -3.0}, "O 2p": {"electrons_per_atom": 5.1, "centre_eV": -2.98, "lower_mark_eV": -6.7, "upper_mark_eV": -0.9}, "N 2p": {"electrons_per_atom": 4.0, "centre_eV": -4.53, "lower_mark_eV": -9.7, "upper_mark_eV": -0.5}, "H 1s": {"electrons_per_atom": 0.6, "centre_eV": -6.62, "lower_mark_eV": -10.1, "upper_mark_eV": -1.6}}, "shares_within_0.3_eV_of_the_valence_band_top_percent": {"N 2p": 92, "O 2p": 4, "Zn 3d": 2, "H 1s": 1, "the rest": 1}, "shares_within_0.3_eV_of_the_conduction_band_bottom_percent": {"C 2p": 50, "N 2p": 38, "H 1s": 1, "P 3p": 1, "the rest": 10}, "shares_of_the_highest_filled_state_percent": {"N 2p": 93, "O 2p": 4, "Zn 3d": 2, "the rest": 1}, "shares_of_the_lowest_empty_state_percent": {"C 2p": 49, "N 2p": 37, "H 1s": 1, "P 3p": 1, "the rest": 11}}, "ground_state": {"method": "r²SCAN+rVV10", "program": "our DFT code", "energy_above_hull_meV_per_atom": 122, "magnetic_order": "none"}, "notes_on_the_results": {"notes": ["What a shell has below the lowest energy that is counted, as in the 2s bands of N, O and F, is left out, so its count can be short. That limit may run through a band here, so the marks and centres of H 1s may depend on it.", "The remaining notes are on the crystal's structure and ground state.", "Its volume ends 6% smaller than in the measured structure from which it began. The calculation leaves out thermal and zero-point expansion."]}, "run_times": {"this_property": ["Our DFT code, r²SCAN+rVV10 single point with density of states (64 atoms, 3×3×3 k-mesh, 294-point k-mesh for the density of states): 3.5 min on 16 vCPUs (Intel Xeon)."]}}